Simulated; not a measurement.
{"material": "amorphous SiO₂/largely crystalline HfO₂ with an oxide layer of 75% Ge and 25% Sr", "family": "dipole layers between amorphous silica and largely crystalline hafnia", "design": {"dopant": "Ge", "codopant": "Sr", "share": 25}, "added_cations_1e14_per_cm2": {"Ge": 5.44, "Sr": 1.81}, "method": "Learned potentials made this structure. NEP89 quenched the two films, and PET-MAD relaxed them, and then, with every mass set to 25 u, melted the middle of the stack at 5000 K, held it at 3200 K for 4.5 ps, cooled it to 1400 K in 9 ps and then to 100 K, and relaxed it. r²SCAN at 500 eV (PAW, Γ point, dipole correction) then relaxed it for up to 12 steps, towards 0.12 eV/Å. Atoms tagged 0 stayed where the potentials put them, and those tagged 2 moved as one body. The undoped stacks' and crystalline oxides' values were calculated beforehand in the DFT code, with the same PAW files. A threshold shift is the vacuum step of a blank, which is the same stack with a layer of HfO₂, less this stack's.", "check_against_measurements": "This method missed its check: for six elements, differences between mean shifts were 0.32 V off, where 0.25 was allowed and predicting no change gives 0.44. That supports a large change's direction, and not its size. The other quantities are unchecked. No measured shift was compared for Ge. Measured with Sr alone, in other stacks: the most negative of five caps of unknown dose (Kirsch et al., Applied Physics Letters, 2008), whose shifts were 0.25 to 0.6 V in size (Sivasubramani et al., VLSI Symposium 2007).", "limits": "There is no silicon channel, gate metal or fixed charge, and the layer was put at the interface by hand. The potentials have no explicit long-range electrostatics. PET-MAD's energies favour large dipoles more than r²SCAN's do, so it probably exaggerates differences between layers. The slab's free faces can set its gap. The melt's height is fixed by an assumed volume for each oxide, which the added thickness mostly repeats.", "note": "This is one small glass. Its step scatters from glass to glass by 0.6 to 1.2 V, depending on the layer, so only the mean of many is a prediction. A state's shares are as the DFT code divides it among the atoms, and another division would give other shares.", "zero_of_the_shifts": "The blank only adds HfO₂ to HfO₂, which should shift nothing, yet its vacuum step lies 0.26 ± 0.05 V from that of the stack with no layer, for an unknown cause. So the zero of these shifts is unsure by about that much, and those from the blank were mostly more negative than the measured ones.", "threshold_shift_of_all_cells_V": {"mean": -0.5, "standard_error": 0.07, "cells": 128, "mean_from_the_stack_with_no_layer": -0.235}, "r2SCAN": {"vacuum_step_hafnia_less_silica_eV": -0.72, "slab_gap_eV": 3.931, "highest_filled_state_shares": {"O": 0.94, "Si": 0.0, "Hf": 0.06, "Ge": 0.0, "Sr": 0.0}, "lowest_empty_state_shares": {"O": 0.56, "Si": 0.02, "Hf": 0.32, "Ge": 0.08, "Sr": 0.02}, "threshold_shift_V": -0.955, "largest_force_left_eV_per_angstrom": 0.062, "dopants": {"Ge": {"effective_coordination_number": 3.98, "oxygen_bond_angstrom": 1.749, "share_of_its_oxygens_on_Si": 0.33, "share_of_its_oxygens_on_Hf": 0.52}, "Sr": {"effective_coordination_number": 5.16, "oxygen_bond_angstrom": 2.551, "share_of_its_oxygens_on_Si": 0.36, "share_of_its_oxygens_on_Hf": 0.82}}, "Si_O_Si_bridges": 41, "oxygens_on_one_Si": 14, "O_O_bonds": 0}, "structure_from_the_learned_potentials": {"cell_angstrom": [10.5, 10.5, 29.0], "elements": "O O O Si O O O Si Si Si O O O O Si O O O O O O O O O O Si Si O O O Si Si O Si O O Si O O O Si Si Si O Si O O Si O O O O O O O O Si O Si O O Si Si O Si O Si Si O Si O O O Hf O O Hf O O Hf O O O Hf O O Hf Hf Hf O O Hf Hf O O O Hf Hf O O O O O O O Hf O Hf Hf Hf O O O O O O O Hf O O Hf O O Hf O Hf O O O Hf Hf O Hf O O O O O O O O Hf Hf O O O O O Ge Ge Ge O Sr O O Ge O O Ge O O O O O Ge Sr", "tags": "1001110110101101100000101001101011100010000010100111001000101100001101112212211111121222211122112122221221111212122211112211211111112121122221211111111111111111111111", "positions_angstrom": [[8.746, 0.047, 12.122], [8.244, 7.063, 5.067], [1.873, 1.411, 6.886], [3.049, 4.068, 11.907], [9.274, 5.554, 11.407], [2.339, 6.286, 10.09], [1.326, 9.439, 7.155], [7.696, 5.504, 11.055], [9.7, 2.638, 9.472], [7.905, 9.722, 8.362], [7.231, 3.974, 11.449], [9.821, 8.393, 6.345], [6.894, 6.668, 11.833], [3.725, 3.003, 12.935], [4.308, 3.884, 6.276], [0.94, 9.727, 11.568], [5.891, 2.932, 9.618], [9.495, 9.501, 8.692], [7.973, 9.884, 5.152], [5.726, 4.216, 5.552], [7.394, 2.097, 5.419], [3.8, 10.243, 7.38], [9.983, 1.5, 15.445], [7.485, 3.846, 7.469], [7.457, 5.728, 9.44], [7.238, 3.66, 5.856], [0.405, 1.994, 6.636], [0.223, 2.288, 10.666], [8.39, 9.772, 16.105], [1.698, 5.361, 7.622], [6.533, 7.712, 13.037], [2.68, 9.256, 8.003], [3.539, 3.832, 10.405], [2.51, 9.651, 11.201], [8.287, 1.994, 9.92], [7.784, 0.582, 7.482], [1.443, 4.853, 6.092], [3.001, 4.612, 5.581], [1.206, 6.809, 12.498], [8.394, 4.509, 5.077], [8.338, 4.94, 8.327], [3.43, 1.327, 7.276], [1.965, 6.646, 8.561], [0.536, 7.417, 8.618], [7.294, 10.274, 11.392], [4.382, 4.26, 7.879], [9.471, 4.208, 9.228], [0.031, 8.687, 7.748], [7.431, 8.528, 7.324], [2.552, 9.713, 9.578], [3.364, 0.278, 12.034], [5.64, 9.182, 16.148], [0.649, 3.451, 5.999], [0.347, 5.81, 5.288], [7.212, 9.802, 9.834], [4.195, 2.248, 6.188], [9.213, 5.822, 5.604], [9.158, 5.789, 7.23], [6.448, 2.709, 16.452], [9.852, 1.128, 5.755], [3.5, 5.583, 12.319], [0.418, 2.756, 12.215], [8.248, 0.815, 5.928], [3.086, 7.684, 7.943], [8.273, 8.459, 5.909], [10.147, 2.132, 8.031], [2.551, 6.756, 11.635], [4.409, 3.296, 9.178], [3.798, 1.894, 8.748], [6.993, 2.561, 10.702], [3.189, 8.235, 11.664], [7.484, 7.91, 14.323], [9.19, 1.032, 21.657], [5.266, 9.869, 22.358], [0.772, 10.127, 17.004], [3.992, 2.726, 23.555], [5.465, 6.189, 22.045], [1.664, 2.356, 20.204], [9.492, 7.988, 21.156], [0.9, 8.371, 18.381], [4.962, 6.236, 19.939], [6.143, 6.16, 16.225], [10.387, 2.31, 18.193], [2.885, 7.752, 23.302], [5.742, 1.416, 17.195], [1.098, 4.402, 21.862], [5.359, 2.656, 22.015], [7.819, 0.989, 23.193], [0.428, 6.398, 21.845], [9.649, 5.712, 14.185], [7.711, 1.673, 19.282], [8.634, 3.37, 19.137], [2.645, 4.405, 23.165], [3.446, 9.706, 23.75], [8.958, 3.602, 21.183], [7.224, 7.0, 21.055], [0.027, 2.6, 22.122], [3.458, 3.076, 16.416], [6.065, 8.137, 22.847], [6.914, 5.977, 23.542], [3.852, 4.309, 21.52], [6.38, 4.375, 21.638], [1.675, 7.352, 16.79], [8.779, 9.51, 23.156], [1.191, 8.347, 22.392], [5.203, 5.465, 14.667], [2.052, 4.862, 18.367], [5.904, 0.952, 19.212], [8.605, 6.908, 19.544], [8.04, 7.611, 22.717], [1.223, 1.621, 13.067], [9.188, 2.659, 23.675], [5.239, 3.396, 15.538], [1.514, 2.735, 23.727], [1.616, 6.16, 23.606], [1.169, 0.743, 22.187], [4.411, 4.179, 17.976], [7.175, 8.099, 16.346], [6.872, 4.783, 13.962], [4.086, 7.056, 17.748], [10.277, 9.839, 21.594], [3.919, 7.779, 21.644], [4.957, 2.498, 19.925], [3.168, 3.632, 19.594], [6.203, 0.046, 23.933], [5.945, 5.575, 18.239], [1.984, 7.449, 19.786], [0.312, 10.01, 19.688], [7.686, 5.125, 19.26], [3.913, 8.056, 19.573], [8.596, 4.004, 14.45], [2.994, 2.005, 18.032], [7.952, 4.303, 23.04], [0.174, 9.592, 14.291], [6.482, 0.928, 21.628], [9.535, 7.907, 18.081], [6.955, 7.409, 18.259], [6.713, 2.742, 23.523], [9.344, 6.035, 23.053], [3.869, 0.93, 21.679], [4.07, 6.017, 23.564], [1.474, 0.927, 18.802], [2.745, 1.125, 23.326], [2.754, 9.678, 18.556], [3.537, 1.079, 14.904], [9.311, 8.016, 12.333], [3.348, 5.187, 15.76], [7.491, 2.33, 15.288], [2.944, 1.436, 13.308], [10.002, 10.3, 15.778], [2.729, 6.014, 17.23], [5.126, 7.214, 13.692], [6.458, 0.28, 14.538], [5.282, 9.638, 20.007], [1.593, 3.14, 15.828], [10.015, 6.457, 12.697], [6.567, 1.254, 11.62], [10.16, 5.789, 20.06], [10.094, 9.521, 12.632], [9.56, 3.08, 12.983], [6.437, 9.24, 12.337], [7.033, 3.691, 17.578], [9.409, 4.078, 16.344], [1.444, 4.019, 12.081], [0.042, 2.793, 16.479], [3.262, 9.271, 16.072]]}, "structure_after_r2SCAN": {"cell_angstrom": [10.5, 10.5, 29.0], "elements": "O O O Si O O O Si Si Si O O O O Si O O O O O O O O O O Si Si O O O Si Si O Si O O Si O O O Si Si Si O Si O O Si O O O O O O O O Si O Si O O Si Si O Si O Si Si O Si O O O Hf O O Hf O O Hf O O O Hf O O Hf Hf Hf O O Hf Hf O O O Hf Hf O O O O O O O Hf O Hf Hf Hf O O O O O O O Hf O O Hf O O Hf O Hf O O O Hf Hf O Hf O O O O O O O O Hf Hf O O O O O Ge Ge Ge O Sr O O Ge O O Ge O O O O O Ge Sr", "tags": "1001110110101101100000101001101011100010000010100111001000101100001101112212211111121222211122112122221221111212122211112211211111112121122221211111111111111111111111", "positions_angstrom": [[8.786, 0.103, 11.997], [8.244, 7.063, 5.067], [1.873, 1.411, 6.886], [3.004, 4.118, 11.853], [9.295, 5.619, 11.405], [2.316, 6.297, 10.093], [1.326, 9.439, 7.155], [7.724, 5.564, 11.036], [9.699, 2.662, 9.459], [7.905, 9.722, 8.362], [7.234, 4.043, 11.428], [9.821, 8.393, 6.345], [6.913, 6.757, 11.745], [3.696, 3.024, 12.827], [4.308, 3.884, 6.276], [0.95, 9.752, 11.493], [5.864, 2.974, 9.645], [9.495, 9.501, 8.692], [7.973, 9.884, 5.152], [5.726, 4.216, 5.552], [7.394, 2.097, 5.419], [3.8, 10.243, 7.38], [9.944, 1.739, 15.322], [7.485, 3.846, 7.469], [7.474, 5.76, 9.417], [7.238, 3.66, 5.856], [0.405, 1.994, 6.636], [0.232, 2.325, 10.636], [8.299, 9.999, 15.843], [1.698, 5.361, 7.622], [6.562, 7.78, 12.968], [2.68, 9.256, 8.003], [3.465, 3.877, 10.344], [2.52, 9.674, 11.166], [8.271, 2.05, 9.901], [7.784, 0.582, 7.482], [1.443, 4.853, 6.092], [3.001, 4.612, 5.581], [1.233, 6.872, 12.524], [8.394, 4.509, 5.077], [8.338, 4.94, 8.327], [3.43, 1.327, 7.276], [1.965, 6.646, 8.561], [0.536, 7.417, 8.618], [7.31, 10.343, 11.35], [4.382, 4.26, 7.879], [9.485, 4.233, 9.221], [0.031, 8.687, 7.748], [7.431, 8.528, 7.324], [2.569, 9.748, 9.553], [3.362, 0.303, 12.003], [5.65, 9.294, 15.993], [0.649, 3.451, 5.999], [0.347, 5.81, 5.288], [7.18, 9.842, 9.806], [4.195, 2.248, 6.188], [9.213, 5.822, 5.604], [9.158, 5.789, 7.23], [6.288, 2.824, 16.273], [9.852, 1.128, 5.755], [3.508, 5.61, 12.284], [0.371, 2.826, 12.181], [8.248, 0.815, 5.928], [3.086, 7.684, 7.943], [8.273, 8.459, 5.909], [10.147, 2.132, 8.031], [2.552, 6.795, 11.625], [4.388, 3.304, 9.178], [3.798, 1.894, 8.748], [6.994, 2.624, 10.703], [3.204, 8.265, 11.613], [7.518, 7.892, 14.25], [8.973, 1.16, 21.403], [5.049, 9.997, 22.104], [0.658, 10.262, 16.846], [3.775, 2.854, 23.301], [5.248, 6.318, 21.791], [1.589, 2.492, 20.036], [9.258, 8.127, 20.908], [0.667, 8.474, 18.113], [4.717, 6.317, 19.701], [6.082, 6.3, 16.063], [10.326, 2.358, 18.093], [2.668, 7.88, 23.048], [5.532, 1.558, 16.993], [0.881, 4.53, 21.608], [5.142, 2.784, 21.761], [7.602, 1.118, 22.939], [0.211, 6.527, 21.591], [9.72, 5.712, 14.199], [7.567, 1.831, 18.98], [8.475, 3.549, 18.795], [2.428, 4.533, 22.911], [3.229, 9.835, 23.496], [8.778, 3.743, 20.898], [7.009, 7.095, 20.813], [-0.19, 2.728, 21.868], [3.344, 3.18, 16.182], [5.848, 8.266, 22.593], [6.697, 6.105, 23.288], [3.635, 4.438, 21.266], [6.163, 4.503, 21.384], [1.511, 7.49, 16.54], [8.562, 9.639, 22.902], [0.974, 8.475, 22.138], [5.189, 5.568, 14.515], [1.899, 5.006, 18.099], [5.77, 1.077, 19.02], [8.389, 7.064, 19.307], [7.824, 7.739, 22.463], [1.172, 1.669, 12.998], [8.971, 2.787, 23.421], [5.138, 3.502, 15.291], [1.298, 2.863, 23.473], [1.399, 6.289, 23.352], [0.952, 0.872, 21.933], [4.256, 4.285, 17.713], [7.212, 8.232, 16.247], [6.932, 4.892, 13.902], [3.922, 7.196, 17.495], [10.06, 9.968, 21.34], [3.702, 7.908, 21.39], [4.78, 2.62, 19.668], [3.007, 3.789, 19.344], [5.986, 0.174, 23.679], [5.756, 5.719, 18.03], [1.78, 7.587, 19.521], [0.118, 10.088, 19.444], [7.511, 5.286, 19.019], [3.712, 8.177, 19.341], [8.582, 4.049, 14.447], [2.776, 2.139, 17.772], [7.735, 4.431, 22.786], [0.164, 9.761, 14.193], [6.266, 1.056, 21.374], [9.259, 8.043, 17.718], [6.716, 7.581, 18.117], [6.496, 2.87, 23.269], [9.127, 6.164, 22.799], [3.652, 1.058, 21.425], [3.854, 6.146, 23.31], [1.397, 1.01, 18.7], [2.528, 1.254, 23.072], [2.618, 9.774, 18.37], [3.435, 1.201, 14.834], [9.345, 8.055, 12.317], [3.285, 5.341, 15.504], [7.409, 2.423, 15.195], [2.884, 1.491, 13.218], [9.922, 10.523, 15.614], [2.577, 6.145, 16.944], [5.119, 7.321, 13.544], [6.363, 0.409, 14.422], [5.11, 9.757, 19.79], [1.468, 3.426, 15.628], [10.039, 6.498, 12.72], [6.581, 1.315, 11.618], [9.991, 5.981, 19.755], [10.103, 9.578, 12.555], [9.496, 3.15, 12.91], [6.476, 9.32, 12.309], [6.829, 3.851, 17.368], [9.261, 4.143, 16.482], [1.405, 4.089, 12.06], [0.036, 2.956, 16.446], [3.244, 9.373, 15.966]]}, "run_times": ["melt and quench of 2 cells with the learned potential PET-MAD, 64 runs (166 atoms): 2,012 to 7,295 s each on 4 vCPUs (AMD EPYC, Intel Xeon).", "r²SCAN relaxation, 128 runs (166 atoms): 103 to 1,021 s each on 16 vCPUs (AMD EPYC, Intel Xeon).", "HSE06 single point, 4 runs (166 atoms): 735 to 802 s each on 16 vCPUs (AMD EPYC, Intel Xeon)."]}